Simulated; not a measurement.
{"film": "amorphous Y₂O₃", "guest": "La", "charge": "+3", "method": "Plane-wave PAW DFT in our DFT code, at Γ, in fixed periodic cells with one added atom of the guest. Many starts were proposed by a learned potential, and r²SCAN found every structure here, with a cutoff of 330 eV, coarse grids and a held total spin. Energies are single points at those structures, with a free spin and the program's search for lower electronic states, in r²SCAN, r²SCAN+rVV10 and PBEsol at 570 eV, and in HSE06 and DD-PBE0 at 510 eV. (The cutoffs are smooth, and the program's warnings quote their upper ends, 10% higher.) Another method may prefer another site, spin or path than r²SCAN's. DD-PBE0 is PBE0 with 1/ε∞ of exact exchange, here 0.26. A full shell with a wide gap was tested for a magnetic state only in r²SCAN. There is no spin–orbit coupling, and no thermal or zero-point term. A cell's highest filled and lowest empty Kohn–Sham levels are given where they lie at the guest, shifted for its images, which can put them outside the gap.", "cells": "The film is modelled by 6 periodic cells, with no surface, which were chosen from 12 for a low energy and a wide gap. First the learned potential PET-MAD-S 1.6 quenched them from the melt at a median rate of about 600 K/ps, with springs to keep hot anions from pairing. r²SCAN, in an earlier build of our DFT code, then aged each by keeping whichever of over 100 local disturbances lowered it, and r²SCAN+rVV10 relaxed it to zero stress. This record uses 1 of them. Cell 1 is left out, as its film partly crystallised during the searches.", "check_against_measurements": "This film and charge haven't been checked. In the method's main check, which it missed, singly charged ions' barriers in SiO₂ and As₂Se₃ were about a quarter too low. Six looser comparisons were from 56% too low to 31% too high, and four disputed or doubtful measurements were missed by factors of 2 to 9.", "known_errors": "Cells' barriers scatter by a median 21% of their mean. A missed chain leaves a barrier too high, and a missed site too low. Searched twice as hard from another seed, 11 barriers under 2.8 eV moved by a mean of 7% (37% at worst). Higher ones are usually too high: 11 moved by a mean of 12% (39% at worst), mostly downwards. The RPA, at r²SCAN's structures, differed from 113 full shells' barriers by a mean of 4%, and VASP's r²SCAN from 14 barriers by 1%. In cells four times as large, 9 barriers at charge +1 moved by a mean of 1.4%, and 3 other saddles weren't found again. Real films have rarer and deeper traps, and other defects, than a few small cells do.", "film_alone": {"atoms_in_a_cell": {"O": 63, "Y": 42}, "density_g_per_cm3": 5.19, "r²SCAN_permittivity_at_Γ_as_a_median_of_three_cells": {"static": 17.87, "optical": 3.85}, "gap_at_Γ_eV": {"r²SCAN": 4.22, "r²SCAN+rVV10": 4.15, "PBEsol": 3.64, "HSE06": 5.21, "DD-PBE0": 6.03}}, "definitions": "A cell's barrier is the highest top on the lowest chain of hops found that takes the guest from its lowest site to a site at least 10 Å away, and counts from the lowest site. The search, in r²SCAN, pulled the guest from the low sites in many directions, ran elastic bands between some of them, converged the saddles that mattered, and relaxed to both sides of each. The other methods were run only at the first site and r²SCAN's one or two highest tops, so they can miss their own highest. It's that atom's own barrier, with no field and no other defect. The charge is the whole cell's, and the barrier has no correction for its images. The film's strain energy is that of its atoms as they stand, with the guest taken away, over the untouched film. Its lasting change compares the last site with the first, each emptied and relaxed. Two of the film's atoms count as bonded up to 0.33 Å over their covalent radii's sum, unless both are Si, Ge, B or P and they share two or more N, O or C neighbours. A bond is listed as broken or made only if their distance also changes by over 0.5 Å, and a metal's contacts with metals, Si or Ge aren't listed.", "this_charge's_mean_energy_over_the_stablest_at_mid-gap_eV": {"r²SCAN": 0.0, "HSE06": 0.0}, "mean_barrier_eV": {"r²SCAN": 5.06, "r²SCAN+rVV10": 5.12, "PBEsol": 4.3, "HSE06": 4.64, "DD-PBE0": 4.68}, "methods_spread_percent_of_r²SCAN's": 16, "rates": {"about": "log₁₀ of the rate a second of such a move, from each method's mean barrier, with an assumed prefactor of 10¹³ a second, no field, and the film and the charge unchanged. An error of 0.2 eV is 1.5 powers of ten at 400 °C.", "100 °C": {"r²SCAN": -55.3, "r²SCAN+rVV10": -56.2, "PBEsol": -45.1, "HSE06": -49.7, "DD-PBE0": -50.2, "r²SCAN's_slowest_and_fastest_cells": [-55.4, -55.4]}, "400 °C": {"r²SCAN": -24.9, "r²SCAN+rVV10": -25.3, "PBEsol": -19.2, "HSE06": -21.7, "DD-PBE0": -22.0, "r²SCAN's_slowest_and_fastest_cells": [-24.9, -24.9]}}, "by_cell": {"cell 2": {"search": "6 paths that a learned potential proposed, 228 pulls and 12 bands met 184 sites and 31 converged saddles, in 18,255 force calls, of which the last 1,404 gained little or nothing.", "barrier_eV": {"r²SCAN": 5.06, "r²SCAN+rVV10": 5.12, "PBEsol": 4.3, "HSE06": 4.64, "DD-PBE0": 4.68}, "r²SCAN": {"lowest_site": {"film's_bonds_changed": {"broken": {"Y–O": 74}, "made": {"Y–O": 78}}, "neighbours_Å": "O 2.32, O 2.34, O 2.43, O 2.49, O 2.51, O 2.52, O 3.23", "guest's_Bader_charge_e": 2.11, "cell's_moment_μB": 0, "film's_strain_energy_eV": 4.53, "atoms_within_3.6_Å_of_the_guest_xyz": "O -0.76 -1.16 -1.86; O 2.03 1.06 0.46; O -1.29 -1.37 1.54; O -0.83 1.62 1.71; O 1.54 -1.98 -0.05; O -1.31 1.85 -1.10; O 1.53 1.07 -2.64; Y -0.49 3.38 0.45; Y 3.29 -0.82 0.78; Y -0.11 -3.43 0.59"}, "highest_top": {"distance_from_the_lowest_site_Å": 5.4, "film's_bonds_changed_since_then": {"broken": {"Y–O": 48}, "made": {"Y–O": 43}}, "neighbours_Å": "O 2.20, O 2.31, O 2.37, O 2.39, O 2.65, O 2.82, O 2.95, Y 2.96, O 3.27", "guest's_Bader_charge_e": 2.01, "cell's_moment_μB": 0, "film's_strain_energy_eV": 5.69, "atoms_within_3.6_Å_of_the_guest_xyz": "O -1.04 0.70 1.81; O 0.10 -2.18 0.76; O -0.08 2.06 -1.17; O 0.27 -0.88 -2.20; O -2.42 0.42 -0.97; O 2.45 -0.94 1.02; O 1.81 1.96 1.28; Y 1.75 -2.23 -0.84; Y -2.24 2.12 0.46; Y 1.46 1.03 -2.66; O 2.85 -0.34 -1.57; Y 1.08 -1.64 2.76; Y -1.76 -0.28 -3.06; Y 0.38 1.83 3.02"}, "hops": [{"top_eV": 1.34, "neighbours_at_the_top_Å": "O 2.30, O 2.31, O 2.34, O 2.40, O 2.54, O 2.72", "next_site_eV": 0.71, "neighbours_there_Å": "O 2.29, O 2.31, O 2.34, O 2.35, O 2.55, O 2.84", "guest_moves_Å": 0.3, "film's_largest_move_Å": 1.9, "lesser_sites_passed": 2}, {"top_eV": 2.27, "neighbours_at_the_top_Å": "O 2.32, O 2.33, O 2.35, O 2.40, O 2.53, O 2.62", "next_site_eV": 1.4, "neighbours_there_Å": "O 2.37, O 2.38, O 2.40, O 2.42, O 2.48, O 2.53", "guest_moves_Å": 0.5, "film's_largest_move_Å": 1.9, "lesser_sites_passed": 5}, {"top_eV": 4.75, "neighbours_at_the_top_Å": "O 2.10, O 2.34, O 2.48, O 2.64, O 2.99, O 3.04, O 3.06, O 3.31", "next_site_eV": 1.78, "neighbours_there_Å": "O 2.31, O 2.35, O 2.42, O 2.47, O 2.51, O 2.51, O 2.56", "guest_moves_Å": 3.3, "film's_largest_move_Å": 3.4, "lesser_sites_passed": 1}, {"top_eV": 5.06, "neighbours_at_the_top_Å": "O 2.20, O 2.31, O 2.37, O 2.39, O 2.65, O 2.82, O 2.95, Y 2.96, O 3.27", "next_site_eV": 1.35, "neighbours_there_Å": "O 2.27, O 2.30, O 2.35, O 2.37, O 2.38, O 2.94", "guest_moves_Å": 3.8, "film's_largest_move_Å": 2.7, "lesser_sites_passed": 4}, {"top_eV": 2.1, "neighbours_at_the_top_Å": "O 2.23, O 2.31, O 2.39, O 2.40, O 2.98, O 3.32", "next_site_eV": 0.99, "neighbours_there_Å": "O 2.30, O 2.37, O 2.46, O 2.61, O 2.63, O 2.78, O 3.05, O 3.28, O 3.32", "guest_moves_Å": 2.0, "film's_largest_move_Å": 1.4, "lesser_sites_passed": 1}, {"top_eV": 3.63, "neighbours_at_the_top_Å": "O 2.26, O 2.27, O 2.33, O 2.65, O 2.71, O 3.25", "next_site_eV": 1.33, "neighbours_there_Å": "O 2.34, O 2.35, O 2.36, O 2.40, O 2.42, O 2.87", "guest_moves_Å": 2.7, "film's_largest_move_Å": 3.0, "lesser_sites_passed": 1}], "film's_bonds_changed_at_the_end": {"broken": {"Y–O": 59}, "made": {"Y–O": 56}}, "lasting_change_in_the_film_eV": 0.99}}}, "doubts": ["Some of these results are doubtful; see the notes after them."], "notes_on_the_results": {"doubts": ["The search in cell 2 was still finding lower chains or sites near its end."]}, "run_times": ["further relaxations at one charge, in r²SCAN at the searches' cutoff, in our DFT code (106 atoms): 2,678 s on 8 vCPUs (Intel Xeon).", "a stretch of the search for hops, in r²SCAN at the searches' cutoff, in our DFT code, 4 runs (106 atoms): 4,656 to 7,677 s each on 16 vCPUs (AMD EPYC, Intel Xeon, Intel Xeon 6975P-C).", "searches for saddles and their ends with a learned potential, and not DFT, 2 runs (106 atoms): 843 to 863 s each on one shared H100.", "saddles from proposed paths, in r²SCAN at the searches' cutoff, in our DFT code (106 atoms): 7,756 s on 8 vCPUs (Intel Xeon).", "single points in r²SCAN, with the search for lower states, in our DFT code, 4 runs (105 to 106 atoms): 265 to 747 s each on 8 vCPUs (AMD EPYC 9755, Intel Xeon).", "single points in r²SCAN, then r²SCAN+rVV10, then PBEsol, with the search for lower states, in our DFT code, 2 runs (106 atoms): 173 to 230 s each on 8 vCPUs (Intel Xeon).", "single points in HSE06, then DD-PBE0, with the search for lower states, in our DFT code, 2 runs (106 atoms): 16 s each on one H100.", "relaxations of the film with the guest taken out, in r²SCAN at the searches' cutoff, in our DFT code (105 atoms): 813 s on 4 vCPUs (Intel Xeon)."]}